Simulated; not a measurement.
{"formula": "LiLa4CoO8", "space_group": "Cmmm", "property": "orbital make-up of the electronic states", "method": {"name": "r²SCAN+U (U = 2.3 eV on Co), with Löwdin's projections of the states", "program": "our DFT code", "known_error": "In our tests on eleven compounds of Cr to Ni, VASP's U, which acts on other orbitals than our DFT code's, gave the d states 1 to 9 points more of the valence edge, in one made the lowest empty state another band's, and moved the d states' centre up by up to 0.4 eV and the anion's p down by up to 0.6 in the five where those were compared, while another choice of orbitals often changes a share by 10 to 60% of itself."}, "notes": ["Our DFT code projects the states on free atoms' orbitals, made orthogonal by Löwdin's method, and our own script averages over energy, so counts and shares are approximate.", "A shell's centre is the mean energy of the middle 80% of its filled states, over all its element's atoms, and its marks are the means around their 10% and 90% points. Its count includes its share of the bonds, so a formally empty shell has one too.", "What a shell has below the lowest energy that is counted, as in the 2s bands of N, O and F, is left out, so its count can be short.", "Energies are from the valence-band top, and states are counted down to −12 eV. A shell may have gaps between its marks, so its centre is a mean and needn't be a level. Weight in a distant band can pull a mark far out, and the centre too.", "The U lowers the filled states of the shell that it acts on and raises the empty ones, so these figures depend on its size.", "The shares of the highest filled and the lowest empty state are means over any states that are degenerate with them. Those within 0.3 eV can differ, since a flatter band nearby can outweigh that state.", "The rest of the states lies in shells that aren't named, such as most elements' outer s, or in no orbital, as between the atoms. Most metals' empty p shells aren't projected on, so their neighbours' counts and shares take in part of that weight.", "The d shell of La is wide enough to take in part of the neighbours' states, so its weight in the filled states can be too high.", "The f shell of La is empty in the free atom, so its count is mixed in from other states, and its weight in the filled states depends much on the projection.", "The remaining notes are on the crystal's structure and ground state.", "In our tests on oxides, the gap in r²SCAN with a U missed measured ones by 0.5 eV on average, and was about as often too wide as too narrow.", "r²SCAN+U can choose the wrong magnetic order, or give one to a crystal that really has none."], "caution": "The crystal's structure or ground state is in some doubt; see the notes after the results.", "values": {"filled_shells": {"La 5d": {"electrons_per_atom": 1.2, "centre_eV": -2.58, "lower_mark_eV": -4.2, "upper_mark_eV": -1.3}, "La 4f": {"electrons_per_atom": 0.2, "centre_eV": -1.72, "lower_mark_eV": -3.5, "upper_mark_eV": -0.7}, "Co 3d": {"electrons_per_atom": 7.0, "centre_eV": -2.93, "lower_mark_eV": -5.5, "upper_mark_eV": -0.2}, "O 2p": {"electrons_per_atom": 4.9, "centre_eV": -2.15, "lower_mark_eV": -4.2, "upper_mark_eV": -0.7}}, "shares_within_0.3_eV_of_the_valence_band_top_percent": {"O 2p": 54, "Co 3d": 39, "La 5d": 3, "La 4f": 1, "the rest": 3}, "shares_within_0.3_eV_of_the_conduction_band_bottom_percent": {"Co 3d": 62, "O 2p": 29, "La 5d": 4, "La 4f": 2, "the rest": 3}, "shares_of_the_highest_filled_state_percent": {"O 2p": 69, "Co 3d": 23, "La 5d": 2, "La 4f": 2, "the rest": 4}, "shares_of_the_lowest_empty_state_percent": {"O 2p": 49, "Co 3d": 44, "La 4f": 2, "La 5d": 1, "the rest": 5}}, "structure": {"cell": {"a": 5.301, "b": 12.978, "c": 5.304}, "sites": [["Li", "2a", 0, 0, 0], ["La", "4i", 0, 0.3619, 0], ["La", "4j", 0, 0.1373, 0.5], ["Co", "2c", 0.5, 0, 0.5], ["O", "4i", 0, 0.1804, 0], ["O", "4j", 0, 0.3212, 0.5], ["O", "8o", 0.2546, 0, 0.2556]], "relaxed_in": "r²SCAN+U (U = 2.3 eV on Co)", "starting_structure": "a calculated one from the Materials Project"}, "ground_state": {"method": "r²SCAN+U", "program": "our DFT code", "energy_above_hull_meV_per_atom": 0, "magnetic_order": "antiferromagnetic"}, "notes_on_the_results": {"notes": ["The remaining notes are on the crystal's structure and ground state.", "The electrons with a U may settle in several states, and this is the lowest that a search found in this cell."]}, "run_times": {"this_property": ["Our DFT code, r²SCAN+U single point with density of states (28 atoms, 4×4×4 k-mesh, 576-point k-mesh for the density of states, spin-polarised): 2.2 min on 16 vCPUs (AMD EPYC)."]}}